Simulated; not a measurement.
{"formula": "Rb2S", "space_group": "P6_3/mmc", "property": "large polarons", "method": {"name": "r²SCAN+rVV10, by Fröhlich's model and Feynman's solution of it, from the band masses, the Born charges and the vibrations at Γ, with the response to a field in r²SCAN", "program": "dft", "known_error": "In our tests on six simple semiconductors and halides, the electrons' coupling lay within 20% of the value that follows from measurements in five (listed by Devreese, arXiv:cond-mat/0004497) and was half of it in CuCl (whose measured phonon we took from memory), and holes, edges of d or f bands and compounds of Pb, Bi or Po weren't tested."}, "notes": ["Masses are in electron masses, at the polar phonons' energy from each band edge, and α is the Fröhlich coupling. The model leaves out short-range forces, which can trap a carrier whatever its α.", "The remaining notes are on the crystal's structure and ground state.", "A real form can lie above another if it is made at high pressure or temperature. DFT can also misrank two forms, as r²SCAN puts rutile above anatase, and hcp Co above bcc.", "The gap in r²SCAN+rVV10 is typically 20 to 30% too narrow, by our tests."], "values": {"electron_frohlich_coupling": 2.89, "electron_polaron_binding_meV": 65, "electron_polaron_mass_m_e": 0.54, "hole_frohlich_coupling": 4.91, "hole_polaron_binding_meV": 114, "hole_polaron_mass_m_e": null, "mean_longitudinal_polar_phonon_meV": 21}, "structure": {"cell": {"a": 5.501, "c": 7.243}, "sites": [["Rb", "2a", 0, 0, 0], ["Rb", "2c", "1/3", "2/3", 0.25], ["S", "2d", "1/3", "2/3", 0.75]], "relaxed_in": "r²SCAN+rVV10", "starting_structure": "a calculated one from the Materials Project"}, "ground_state": {"method": "r²SCAN+rVV10", "program": "dft", "energy_above_hull_meV_per_atom": 29, "magnetic_order": "none"}, "notes_on_the_results": {"notes": ["ε∞ is 3.52 and ε₀ is 13.7, and 1/ε∞ − 1/ε₀, as a mean over directions, is 0.206. The longitudinal polar modes that screen most lie between 12 and 29 meV.", "Electrons, at Γ: the conductivity mass is 0.30, and α uses ⟨√m⟩² = 0.30. Summed over the polar modes, α is 2.89, and with a mean phonon of 21 meV the length √(ħ/2mω) is 24.3 Å. The polaron is bound by 64.5 meV, and its mass is 0.54.", "Holes, at Γ: the conductivity mass is 0.79, and α uses ⟨√m⟩² = 0.91. Summed over the polar modes, α is 4.91, and with a mean phonon of 22 meV the length √(ħ/2mω) is 13.9 Å. The polaron is bound by 114 meV, and its mass is 5.9. With the band's anisotropy, the coupling is taken to add to the polaron's mass as α = 6.13 would in a round band. By direction and band, the masses run from about 0.39 to 1.6 or more, so one mass stands for them only roughly. The polaron's mass counts as no value, since at so strong a coupling it rises steeply with any error in α, and the carrier may trap itself. Another valley at K, 0.12 eV further from the gap, is left out.", "The remaining notes are on the crystal's structure and ground state.", "The crystal lies 29 meV per atom above another structure of this formula, a measured one (COD 9009068) in space group Fm-3m."]}, "run_times": {"this_property": ["r²SCAN+rVV10 finite-difference Γ-point phonons with their ground state (6 atoms, 100 k-points): 18 s on 16 vCPUs (Intel Xeon).", "r²SCAN DFPT permittivity and Born charges with their ground state (6 atoms, 100 k-points, further k-points of its own for the field's response): 50 s on 4 vCPUs (Intel Xeon).", "r²SCAN+rVV10 single point with band energies, 4 runs (6 atoms, 4×4×4 k-mesh): from 7 s (bands at 9 k-points) to 10 s (bands at 42 k-points) on 4 vCPUs (Intel Xeon), summing to 31 s.", "Together these used 10 vCPU-minutes."]}}